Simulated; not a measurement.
{"material": "amorphous Ge₃₉As₇Te₃₀Se₂₄", "family": "infrared chalcogenide glasses", "design": {"base": "Ge", "second": "As", "second_percent": 7, "third": "Te", "third_percent": 30, "fourth": "Se", "fourth_percent": 24}, "nominal_atomic_percent": {"As": 7.0, "Ge": 39.0, "Se": 24.0, "Te": 30.0}, "method": "One cell of this glass, which learned potentials quenched from the melt and DFT then relaxed. One cell's values scatter about the glass's. The melts were cooled under a load, which was chosen to bring six trial glasses near their measured densities. So fast a quench leaves more disorder than a real glass has, and the composition may really crystallise or unmix. VASP then calculated the cells in r²SCAN+rVV10 at one k-point, without spin. A cell counts as relaxed if no force is over 0.15 eV/Å. A learned potential proposes how the ions follow a strain or a field, and directions in which it slides are pinned. That can leave one cell's modulus a fifth too high. The moduli are Voigt's averages, an upper bound. Neighbours are counted within 0.4 Å of the sum of their covalent radii but not across four-membered rings, and their means are over the atoms. The mean bond length averages each kind of bond's median. The formation energy is from the elements' crystals and molecules, whose runs had their own cutoff and k-meshes, with no correction. The electrons' responses are plain r²SCAN's. The spectrum is of independent electrons on a finer mesh, with the empty bands raised by HSE06's shift. Tauc's line is fitted where α is 100,000 to 400,000 per cm. The index is at 1550 nm, from that spectrum alone. The index leaves out the defects' absorption, below the Tauc gap or under 0.25 eV in r²SCAN. A nearly gapless cell's index can be a fifth from the others'.", "check_against_measurements": {"summary": "Against measurements on chalcogenide films and glasses, this method's mean error, and its root-mean-square error in a change, were: density 3% low and 4% (32 cases, and 1 with no value); Young's modulus 14% low and 20% (32 cases); index 7% high and 11% (18 cases); dielectric constant κ 4% high and 24% (8 cases, and 2 with no value); Tauc gap 22% low and 29% (27 cases). Over amorphous materials of all sorts, they were 1% high and 2% for 50 bond lengths, and 1% high and 13% for 53 coordination numbers. Between like materials the Tauc gap did no better than predicting no change. There were too few cases to judge dielectric constant κ. No formation energy or thermal conductivity was compared.", "properties": {"density": {"bar": "met", "least_change_taken_as_resolved": "10%"}, "Young's modulus": {"bar": "missed, with an error in a change of 20%, against a bar of 13% and 44% for predicting no change", "least_change_taken_as_resolved": "22%"}, "refractive index": {"bar": "missed, with an error in a change of 11%, against a bar of 3.5% and 22% for predicting no change", "least_change_taken_as_resolved": "13%"}, "mean bond length": {"bar": "missed, with an error in a change of 2.7% among films, against a bar of 2% and 22% for predicting no change", "least_change_taken_as_resolved": "4%"}, "mean coordination number": {"bar": "missed, with an error in a change of 13% (15% among films), against a bar of 10% and 69% for predicting no change", "least_change_taken_as_resolved": "17%"}}, "failed": {"Tauc gap, between like materials": "an error in a change of 29%, against a bar of 9% and 24% for predicting no change"}}, "atoms_in_the_cell": {"As": 6, "Ge": 39, "Se": 24, "Te": 30}, "density_g_per_cm3": 4.992, "youngs_modulus_gpa": 25.666, "mean_coordination": 2.848, "mean_bond_length_angstrom": 2.566, "formation_energy_ev_per_atom": -0.034, "static_dielectric_constant": 20.998, "refractive_index": 3.893, "tauc_gap_ev": 0.735, "bulk_modulus_gpa": 18.425, "shear_modulus_gpa": 10.122, "electronic_dielectric_constant": 12.54, "hse06_gap_between_levels_at_gamma_ev": 0.676, "failures": [], "structure_from_the_learned_potential": {"cubic_cell_side_angstrom": 14.331, "positions_angstrom": {"As": [[1.078, 12.193, 2.573], [3.951, 9.174, 2.108], [7.641, 13.533, 5.155], [8.119, 4.515, 9.554], [8.682, 1.74, 7.656], [11.643, 5.408, 2.939]], "Ge": [[8.871, 11.576, 4.309], [11.046, 3.649, 13.745], [6.163, 8.034, 10.732], [13.416, 7.928, 5.28], [14.283, 4.989, 13.862], [3.596, 5.665, 14.316], [10.382, 3.332, 6.803], [0.725, 10.574, 0.761], [0.644, 3.707, 7.505], [3.725, 2.61, 11.842], [7.086, 8.438, 5.672], [7.704, 9.925, 10.673], [1.687, 4.124, 10.809], [11.355, 1.935, 3.576], [8.548, 8.416, 1.778], [5.133, 8.043, 8.528], [11.746, 11.389, 10.836], [10.064, 1.204, 9.584], [2.987, 14.126, 5.447], [12.317, 3.877, 10.397], [1.016, 11.604, 11.333], [2.86, 5.016, 6.991], [3.596, 3.817, 3.812], [4.421, 2.502, 1.137], [4.354, 13.152, 11.39], [6.657, 11.45, 14.274], [4.027, 0.102, 0.488], [4.573, 10.395, 7.8], [4.056, 1.74, 8.337], [10.17, 7.245, 14.148], [1.757, 10.319, 6.912], [9.576, 11.591, 8.362], [5.05, 9.502, 14.261], [13.881, 10.026, 8.213], [12.76, 2.565, 6.924], [5.107, 6.82, 2.03], [10.201, 14.318, 2.565], [3.424, 12.283, 1.639], [12.824, 13.029, 14.205]], "Se": [[10.996, 12.249, 3.474], [5.249, 3.703, 13.533], [12.299, 11.919, 8.435], [12.586, 8.16, 7.482], [4.851, 3.684, 7.236], [5.743, 3.16, 3.021], [2.761, 0.542, 12.816], [1.807, 6.042, 12.565], [6.684, 6.75, 7.272], [12.46, 1.377, 9.044], [7.874, 0.235, 2.993], [9.765, 3.517, 4.493], [6.682, 7.68, 0.186], [9.773, 9.38, 9.656], [2.439, 3.946, 1.52], [1.07, 9.122, 4.868], [14.298, 14.033, 1.468], [14.105, 5.236, 9.19], [2.225, 11.368, 13.362], [12.766, 10.654, 0.121], [5.463, 10.133, 5.528], [2.495, 12.504, 9.763], [4.726, 14.211, 7.079], [3.367, 5.955, 4.797]], "Te": [[1.532, 1.611, 8.93], [7.65, 6.085, 11.621], [1.829, 2.047, 4.611], [6.489, 14.031, 13.897], [11.352, 8.566, 3.652], [9.181, 4.952, 0.876], [4.059, 8.863, 11.961], [8.749, 10.635, 12.977], [9.579, 13.313, 10.791], [4.669, 13.176, 3.761], [6.518, 11.784, 9.242], [5.579, 1.242, 10.417], [2.761, 6.963, 8.722], [1.649, 8.187, 1.344], [10.272, 5.459, 8.314], [14.219, 9.331, 10.738], [13.531, 13.477, 11.703], [14.175, 2.748, 12.327], [7.475, 6.803, 3.68], [12.509, 7.392, 1.343], [9.21, 2.907, 11.398], [9.885, 14.181, 6.317], [12.114, 5.945, 12.45], [7.143, 10.69, 2.473], [0.946, 12.807, 6.298], [12.795, 3.261, 1.785], [10.453, 14.155, 14.308], [13.114, 0.752, 5.114], [13.723, 5.416, 4.659], [9.451, 9.683, 6.034]]}}, "structure_relaxed_by_dft": {"cubic_cell_side_angstrom": 14.416, "positions_angstrom": {"As": [[0.924, 12.265, 2.6], [3.876, 9.347, 2.034], [7.667, 13.511, 5.152], [8.179, 4.519, 9.695], [8.613, 1.643, 7.805], [11.744, 5.405, 2.94]], "Ge": [[8.955, 11.616, 4.267], [11.196, 3.82, 13.634], [6.248, 8.031, 10.768], [13.416, 8.045, 5.268], [14.351, 5.022, 13.848], [3.643, 5.596, 0.051], [10.301, 3.243, 6.86], [0.636, 10.679, 0.757], [0.704, 3.807, 7.241], [3.627, 2.574, 11.905], [7.287, 8.396, 5.695], [7.762, 9.947, 10.806], [1.71, 4.235, 10.638], [11.357, 1.976, 3.62], [8.555, 8.419, 1.735], [5.253, 8.138, 8.533], [11.825, 11.422, 10.944], [10.13, 1.152, 9.666], [2.942, 14.205, 5.559], [12.468, 3.982, 10.29], [1.006, 11.679, 11.412], [3.1, 4.948, 7.098], [3.635, 3.862, 3.828], [4.531, 2.475, 1.15], [4.283, 13.205, 11.593], [6.685, 11.519, 14.397], [4.054, 0.053, 0.618], [4.726, 10.497, 7.851], [4.205, 1.81, 8.435], [10.343, 7.272, 14.18], [1.671, 10.494, 6.943], [9.544, 11.622, 8.487], [5.088, 9.533, 14.285], [13.885, 10.133, 8.21], [12.723, 2.631, 6.96], [5.057, 6.913, 2.094], [10.188, 0.038, 2.57], [3.354, 12.227, 1.765], [12.89, 13.171, 14.241]], "Se": [[11.048, 12.367, 3.407], [5.189, 3.737, 13.547], [12.31, 11.993, 8.534], [12.622, 8.223, 7.493], [5.204, 3.803, 7.62], [5.802, 3.16, 3.08], [2.748, 0.529, 13.043], [1.913, 6.031, 12.746], [6.889, 6.808, 7.393], [12.475, 1.396, 9.073], [7.815, 0.113, 2.973], [9.732, 3.522, 4.519], [6.618, 7.643, 0.206], [9.852, 9.44, 9.78], [2.478, 3.843, 1.566], [0.945, 9.319, 4.893], [0.04, 14.146, 1.335], [14.247, 5.331, 9.113], [2.203, 11.396, 13.449], [12.783, 10.776, 0.028], [5.648, 10.08, 5.589], [2.521, 12.603, 9.876], [4.756, 14.337, 7.125], [3.553, 5.965, 4.892]], "Te": [[1.657, 1.803, 8.919], [7.747, 6.119, 11.744], [1.874, 2.081, 4.738], [6.518, 14.116, 14.046], [11.342, 8.671, 3.633], [9.291, 4.989, 0.767], [4.113, 8.887, 11.98], [8.781, 10.612, 13.14], [9.673, 13.319, 10.883], [4.54, 12.95, 3.977], [6.582, 11.846, 9.433], [5.56, 1.12, 10.577], [2.861, 7.089, 8.612], [1.575, 8.316, 1.355], [10.283, 5.433, 8.358], [14.332, 9.404, 10.731], [13.598, 13.574, 11.728], [14.328, 2.825, 12.233], [7.582, 6.771, 3.683], [12.638, 7.362, 1.381], [9.265, 2.88, 11.509], [9.86, 14.276, 6.339], [12.249, 6.144, 12.342], [7.141, 10.683, 2.515], [0.847, 13.057, 6.505], [12.821, 3.255, 1.79], [10.526, 14.327, 14.369], [13.112, 0.747, 5.111], [13.832, 5.532, 4.668], [9.643, 9.751, 6.0]]}}, "run_times": ["melt and quench on a learned NEP in LAMMPS, and an anneal on PET-MAD-S 1.6, 6 runs (99 to 101 atoms): 1,143 to 1,543 s each on 4 vCPUs (AMD EPYC).", "r²SCAN+rVV10 relaxation in VASP, 6 runs (99 to 101 atoms): 474 to 1,529 s each on 16 vCPUs (AMD EPYC).", "r²SCAN response to a field in VASP, 4 runs (99 to 101 atoms): 2,364 to 4,491 s each on 16 vCPUs (AMD EPYC).", "r²SCAN+rVV10 force constants in VASP, 4 runs (99 to 101 atoms): 542 to 998 s each on 16 vCPUs (AMD EPYC, Intel Xeon).", "r²SCAN+rVV10 elastic constants in VASP, 6 runs (99 to 101 atoms): 874 to 1,074 s each on 16 vCPUs (AMD EPYC).", "HSE06 levels in VASP, 4 runs (99 to 101 atoms): 194 to 304 s each on 16 vCPUs (AMD EPYC).", "r²SCAN optical spectrum in VASP, 4 runs (99 to 101 atoms): 551 to 875 s each on 16 vCPUs (AMD EPYC)."]}